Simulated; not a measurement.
{"material": "amorphous SiO₂/largely crystalline HfO₂ with an oxide layer of 50% La and 50% Na", "family": "dipole layers between amorphous silica and largely crystalline hafnia", "design": {"dopant": "Na", "codopant": "La", "share": 50}, "added_cations_1e14_per_cm2": {"La": 3.63, "Na": 3.63}, "method": "Learned potentials made this structure. NEP89 quenched the two films, and PET-MAD relaxed them, and then, with every mass set to 25 u, melted the middle of the stack at 5000 K, held it at 3200 K for 4.5 ps, cooled it to 1400 K in 9 ps and then to 100 K, and relaxed it. r²SCAN at 500 eV (PAW, Γ point, dipole correction) then relaxed it for up to 12 steps, towards 0.12 eV/Å. Atoms tagged 0 stayed where the potentials put them, and those tagged 2 moved as one body. The undoped stacks' and crystalline oxides' values were calculated beforehand in the DFT code, with the same PAW files. A threshold shift is the vacuum step of a blank, which is the same stack with a layer of HfO₂, less this stack's.", "check_against_measurements": "This method missed its check: for six elements, differences between mean shifts were 0.32 V off, where 0.25 was allowed and predicting no change gives 0.44. That supports a large change's direction, and not its size. The other quantities are unchecked. No measured shift was compared for Na.", "limits": "There is no silicon channel, gate metal or fixed charge, and the layer was put at the interface by hand. The potentials have no explicit long-range electrostatics. PET-MAD's energies favour large dipoles more than r²SCAN's do, so it probably exaggerates differences between layers. The slab's free faces can set its gap. The melt's height is fixed by an assumed volume for each oxide, which the added thickness mostly repeats.", "note": "This is one small glass. Its step scatters from glass to glass by 0.6 to 1.2 V, depending on the layer, so only the mean of many is a prediction. A state's shares are as the DFT code divides it among the atoms, and another division would give other shares.", "zero_of_the_shifts": "The blank only adds HfO₂ to HfO₂, which should shift nothing, yet its vacuum step lies 0.26 ± 0.05 V from that of the stack with no layer, for an unknown cause. So the zero of these shifts is unsure by about that much, and those from the blank were mostly more negative than the measured ones.", "threshold_shift_of_all_cells_V": {"mean": -1.167, "standard_error": 0.083, "cells": 125, "mean_from_the_stack_with_no_layer": -0.897}, "r2SCAN": {"vacuum_step_hafnia_less_silica_eV": -0.286, "slab_gap_eV": 4.392, "highest_filled_state_shares": {"O": 0.94, "Si": 0.01, "Hf": 0.03, "La": 0.02, "Na": 0.01}, "lowest_empty_state_shares": {"O": 0.39, "Si": 0.0, "Hf": 0.6, "La": 0.0, "Na": 0.0}, "threshold_shift_V": -1.337, "largest_force_left_eV_per_angstrom": 0.076, "dopants": {"La": {"effective_coordination_number": 5.44, "oxygen_bond_angstrom": 2.442, "share_of_its_oxygens_on_Si": 0.57, "share_of_its_oxygens_on_Hf": 0.57}, "Na": {"effective_coordination_number": 4.01, "oxygen_bond_angstrom": 2.368, "share_of_its_oxygens_on_Si": 0.88, "share_of_its_oxygens_on_Hf": 0.24}}, "Si_O_Si_bridges": 38, "oxygens_on_one_Si": 19, "O_O_bonds": 0}, "structure_from_the_learned_potentials": {"cell_angstrom": [10.5, 10.5, 29.0], "elements": "O Si O Si O O O Si Si Si Si O O O O O O O Si O O O O O O O O Si Si O O O Si Si Si Si O O O O O Si O Si Si O O Si O O O Si Si Si O O Si O O O O O O O O O O Si Si O O Si O O O O Hf O Hf O Hf O O O O O O O Hf O O O O Hf O Hf Hf Hf Hf Hf O O O O O O O O Hf Hf O O O O O O O O Hf Hf O O Hf O Hf O O Hf O Hf O Hf O O Hf O Hf O Hf Hf O Hf O O O O La Na O O Na La O O O La O Na Na La", "tags": "1110001101110111100011001101110100101100111100011110000000010000010000011221121111111212211212212211222212111121112221121222222221121121221211221111111111111111", "positions_angstrom": [[9.683, 4.515, 12.827], [4.643, 0.892, 16.001], [6.26, 2.832, 9.595], [8.991, 2.382, 6.44], [5.299, 9.043, 7.34], [9.316, 6.219, 5.354], [2.918, 2.448, 19.209], [8.605, 0.744, 11.711], [4.609, 7.704, 7.923], [2.121, 3.212, 11.239], [6.006, 4.272, 10.33], [1.786, 10.185, 10.28], [9.418, 9.768, 7.702], [3.298, 1.673, 15.624], [7.02, 5.384, 9.771], [2.49, 6.591, 10.204], [4.457, 5.022, 9.755], [3.86, 3.095, 8.228], [1.38, 1.75, 6.799], [6.755, 5.609, 5.347], [2.537, 4.203, 12.404], [4.735, 7.698, 9.516], [10.026, 8.776, 5.354], [5.055, 3.831, 6.088], [5.857, 4.157, 11.891], [8.448, 1.428, 10.18], [8.08, 2.36, 7.794], [4.031, 6.631, 10.509], [10.229, 2.939, 12.904], [0.694, 2.63, 14.127], [10.437, 7.407, 7.552], [8.91, 2.022, 12.695], [5.292, 5.45, 6.021], [2.692, 6.386, 6.372], [2.626, 0.832, 9.545], [8.342, 5.941, 8.98], [8.061, 3.758, 14.743], [9.648, 5.52, 9.806], [0.071, 2.704, 6.713], [8.96, 0.892, 5.736], [1.952, 4.057, 9.792], [1.406, 2.581, 18.572], [0.552, 2.785, 11.457], [0.611, 9.414, 11.096], [9.948, 10.167, 6.204], [8.339, 5.241, 7.539], [8.464, 3.611, 5.521], [7.315, 1.692, 9.07], [10.039, 10.47, 11.65], [1.048, 8.345, 12.179], [6.055, 1.411, 15.379], [4.161, 2.634, 6.706], [5.199, 0.071, 7.855], [8.218, 5.172, 5.92], [0.951, 0.298, 6.201], [2.693, 2.35, 6.034], [10.4, 7.28, 5.921], [2.547, 5.174, 7.465], [3.906, 0.121, 8.833], [10.36, 8.498, 9.945], [8.208, 7.57, 8.821], [5.4, 6.366, 7.388], [3.919, 6.022, 5.337], [6.625, 0.3, 8.562], [1.715, 1.569, 8.363], [2.992, 1.919, 10.721], [4.995, 1.237, 6.728], [9.597, 8.398, 8.552], [3.162, 4.442, 8.792], [3.12, 7.67, 7.266], [1.366, 6.71, 5.52], [8.652, 5.073, 14.045], [5.068, 6.293, 19.984], [1.806, 9.732, 23.658], [1.807, 6.234, 23.663], [7.429, 6.021, 13.505], [4.191, 4.299, 19.552], [1.805, 2.731, 23.659], [6.394, 6.314, 18.286], [2.494, 5.16, 19.326], [4.398, 0.969, 19.499], [5.375, 2.668, 20.068], [0.286, 2.909, 19.789], [8.22, 2.994, 19.122], [5.074, 1.106, 17.634], [4.212, 4.484, 21.649], [9.842, 5.332, 17.733], [9.461, 4.489, 21.648], [2.957, 7.982, 23.234], [4.785, 4.194, 14.626], [0.203, 9.527, 19.936], [9.465, 7.981, 21.65], [8.258, 9.995, 19.343], [2.954, 0.982, 23.231], [6.732, 0.984, 21.846], [1.297, 5.946, 18.021], [0.371, 9.732, 22.129], [5.622, 6.233, 22.133], [4.024, 8.171, 19.58], [9.182, 8.13, 19.551], [9.458, 0.988, 21.646], [1.486, 4.484, 21.844], [9.498, 9.736, 23.597], [9.496, 2.736, 23.599], [7.835, 6.064, 19.731], [9.499, 6.233, 23.605], [7.747, 7.867, 18.061], [2.035, 9.216, 16.309], [1.335, 9.473, 18.158], [9.235, 4.682, 19.542], [6.736, 4.485, 21.843], [2.395, 6.223, 16.344], [0.066, 6.32, 20.004], [4.934, 7.744, 17.761], [4.208, 0.983, 21.649], [7.058, 6.233, 23.662], [4.248, 9.734, 23.607], [8.48, 1.19, 17.272], [5.449, 5.618, 13.499], [8.203, 0.984, 23.231], [10.34, 7.967, 17.77], [4.248, 6.231, 23.602], [8.208, 7.983, 23.233], [1.491, 7.983, 21.843], [2.954, 4.481, 23.233], [7.055, 2.735, 23.66], [6.738, 7.982, 21.845], [5.618, 2.735, 22.133], [7.057, 9.732, 23.66], [9.218, 1.225, 19.093], [5.381, 9.692, 19.98], [5.619, 9.732, 22.134], [8.177, 8.584, 15.535], [2.986, 10.017, 19.207], [0.369, 2.734, 22.13], [0.756, 1.092, 18.128], [8.206, 4.484, 23.232], [1.483, 0.983, 21.842], [8.92, 7.014, 16.423], [0.371, 6.234, 22.133], [5.386, 4.548, 17.987], [3.634, 7.918, 16.113], [4.213, 7.989, 21.652], [4.245, 2.733, 23.601], [4.67, 9.758, 15.86], [7.364, 5.72, 16.651], [0.658, 6.204, 11.459], [6.537, 2.233, 13.316], [4.644, 6.656, 11.944], [1.45, 3.686, 17.4], [1.299, 0.604, 15.105], [7.051, 9.876, 17.033], [2.319, 7.708, 18.64], [7.345, 10.491, 12.22], [9.682, 6.021, 14.869], [7.056, 3.17, 16.678], [4.645, 7.094, 14.663], [7.198, 8.669, 13.475], [10.148, 3.252, 9.35], [2.568, 3.874, 15.095]]}, "structure_after_r2SCAN": {"cell_angstrom": [10.5, 10.5, 29.0], "elements": "O Si O Si O O O Si Si Si Si O O O O O O O Si O O O O O O O O Si Si O O O Si Si Si Si O O O O O Si O Si Si O O Si O O O Si Si Si O O Si O O O O O O O O O O Si Si O O Si O O O O Hf O Hf O Hf O O O O O O O Hf O O O O Hf O Hf Hf Hf Hf Hf O O O O O O O O Hf Hf O O O O O O O O Hf Hf O O Hf O Hf O O Hf O Hf O Hf O O Hf O Hf O Hf Hf O Hf O O O O La Na O O Na La O O O La O Na Na La", "tags": "1110001101110111100011001101110100101100111100011110000000010000010000011221121111111212211212212211222212111121112221121222222221121121221211221111111111111111", "positions_angstrom": [[9.635, 4.478, 12.62], [4.59, 0.913, 15.752], [6.307, 2.794, 9.619], [8.991, 2.382, 6.44], [5.299, 9.043, 7.34], [9.316, 6.219, 5.354], [2.849, 2.525, 18.948], [8.623, 0.668, 11.64], [4.609, 7.704, 7.923], [2.06, 3.172, 11.175], [6.026, 4.245, 10.312], [1.77, 10.174, 10.24], [9.418, 9.768, 7.702], [3.241, 1.672, 15.351], [7.025, 5.371, 9.76], [2.508, 6.445, 10.028], [4.491, 4.976, 9.73], [3.86, 3.095, 8.228], [1.38, 1.75, 6.799], [6.755, 5.609, 5.347], [2.419, 4.221, 12.312], [4.734, 7.682, 9.518], [10.026, 8.776, 5.354], [5.055, 3.831, 6.088], [5.847, 4.135, 11.867], [8.545, 1.354, 10.103], [8.08, 2.36, 7.794], [4.022, 6.57, 10.454], [10.162, 2.906, 12.789], [0.617, 2.628, 14.017], [10.437, 7.407, 7.552], [8.856, 1.967, 12.61], [5.292, 5.45, 6.021], [2.692, 6.386, 6.372], [2.625, 0.825, 9.537], [8.342, 5.941, 8.98], [7.957, 3.822, 14.479], [9.66, 5.514, 9.777], [0.071, 2.704, 6.713], [8.96, 0.892, 5.736], [1.922, 3.986, 9.728], [1.336, 2.647, 18.326], [0.51, 2.692, 11.361], [0.637, 9.385, 11.086], [9.948, 10.167, 6.204], [8.339, 5.241, 7.539], [8.464, 3.611, 5.521], [7.352, 1.661, 9.072], [10.067, 10.404, 11.713], [1.161, 8.3, 12.116], [5.998, 1.422, 15.12], [4.161, 2.634, 6.706], [5.199, 0.071, 7.855], [8.218, 5.172, 5.92], [0.951, 0.298, 6.201], [2.693, 2.35, 6.034], [10.4, 7.28, 5.921], [2.547, 5.174, 7.465], [3.906, 0.121, 8.833], [10.344, 8.496, 9.949], [8.208, 7.57, 8.821], [5.4, 6.366, 7.388], [3.919, 6.022, 5.337], [6.625, 0.3, 8.562], [1.715, 1.569, 8.363], [2.989, 1.898, 10.725], [4.995, 1.237, 6.728], [9.597, 8.398, 8.552], [3.162, 4.442, 8.792], [3.12, 7.67, 7.266], [1.366, 6.71, 5.52], [8.614, 5.113, 13.807], [5.016, 6.374, 19.721], [1.732, 9.814, 23.393], [1.733, 6.316, 23.397], [7.437, 6.1, 13.243], [4.128, 4.38, 19.299], [1.73, 2.813, 23.394], [6.338, 6.38, 18.016], [2.438, 5.25, 19.071], [4.324, 1.048, 19.242], [5.301, 2.746, 19.803], [0.225, 2.987, 19.534], [8.153, 3.057, 18.892], [4.998, 1.176, 17.373], [4.137, 4.566, 21.384], [9.776, 5.394, 17.482], [9.386, 4.572, 21.382], [2.883, 8.065, 22.969], [4.792, 4.222, 14.581], [0.141, 9.605, 19.661], [9.39, 8.064, 21.384], [8.206, 10.06, 19.06], [2.879, 1.064, 22.966], [6.658, 1.067, 21.58], [1.235, 6.024, 17.773], [0.297, 9.814, 21.864], [5.548, 6.316, 21.868], [3.981, 8.256, 19.32], [9.141, 8.197, 19.285], [9.383, 1.07, 21.381], [1.412, 4.566, 21.579], [9.423, 9.818, 23.332], [9.421, 2.818, 23.333], [7.757, 6.106, 19.47], [9.425, 6.316, 23.339], [7.719, 7.91, 17.798], [1.97, 9.274, 16.04], [1.283, 9.547, 17.884], [9.16, 4.743, 19.288], [6.662, 4.567, 21.578], [2.332, 6.262, 16.086], [0.005, 6.401, 19.736], [4.909, 7.83, 17.517], [4.133, 1.065, 21.383], [6.984, 6.315, 23.396], [4.174, 9.817, 23.341], [8.409, 1.268, 17.014], [5.473, 5.623, 13.451], [8.129, 1.066, 22.965], [10.307, 8.022, 17.504], [4.174, 6.313, 23.337], [8.133, 8.065, 22.968], [1.417, 8.065, 21.578], [2.879, 4.563, 22.968], [6.981, 2.818, 23.395], [6.664, 8.064, 21.579], [5.544, 2.817, 21.867], [6.983, 9.814, 23.394], [9.158, 1.292, 18.821], [5.318, 9.775, 19.714], [5.545, 9.815, 21.868], [8.168, 8.629, 15.274], [2.926, 10.087, 18.943], [0.294, 2.816, 21.864], [0.699, 1.168, 17.871], [8.131, 4.566, 22.967], [1.408, 1.065, 21.577], [8.879, 7.057, 16.171], [0.296, 6.317, 21.868], [5.305, 4.632, 17.723], [3.569, 7.961, 15.913], [4.139, 8.071, 21.386], [4.171, 2.815, 23.336], [4.62, 9.786, 15.624], [7.293, 5.788, 16.362], [0.685, 6.174, 11.419], [6.521, 2.216, 13.112], [4.53, 6.59, 11.924], [1.378, 3.758, 17.161], [1.313, 0.551, 14.75], [7.017, 9.925, 16.762], [2.302, 7.789, 18.32], [7.321, 10.418, 12.028], [9.667, 6.044, 14.615], [6.928, 3.224, 16.423], [4.692, 7.143, 14.54], [7.041, 8.614, 13.28], [10.133, 3.269, 9.291], [2.524, 3.881, 14.954]]}, "run_times": ["melt and quench of 2 cells with the learned potential PET-MAD, 64 runs (160 atoms): 2,275 to 6,032 s each on 4 vCPUs (AMD EPYC, Intel Xeon).", "r²SCAN relaxation, 125 runs (160 atoms): 146 to 963 s each on 16 vCPUs (AMD EPYC, Intel Xeon).", "HSE06 single point, 4 runs (160 atoms): 442 to 851 s each on 16 vCPUs (AMD EPYC, Intel Xeon)."]}